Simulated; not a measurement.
{"formula": "Sr3V2O6", "space_group": "P-1", "property": "a calculation that gave no result", "of": {"calculation": "the electrons' response", "settings": {"functional": "hse06"}}, "method": {"name": "the electrons' response in HSE06, for the crystal as relaxed in r²SCAN+U (U = 1 eV on V)", "program": "dft"}, "notes": ["The remaining notes are on the crystal's structure and ground state.", "In our tests on oxides, the gap in r²SCAN with a U missed measured ones by 0.5 eV on average, and was about as often too wide as too narrow.", "r²SCAN+U can choose the wrong magnetic order, or give one to a crystal that really has none.", "With a U, an order of the d orbitals can distort a crystal far more than it really does."], "caution": "The crystal's structure or ground state is in some doubt; see the notes after the results.", "structure": {"cell": {"a": 6.612, "b": 6.648, "c": 6.663, "alpha": 93.15, "beta": 93.22, "gamma": 93.22}, "sites": [["Sr", "2i", 0.117, 0.7449, 0.3833], ["Sr", "2i", 0.2485, 0.6149, 0.8854], ["Sr", "2i", 0.3819, 0.1181, 0.7536], ["V", "1a", 0, 0, 0], ["V", "1h", 0.5, 0.5, 0.5], ["V", "2i", 0.2519, 0.2447, 0.2533], ["O", "2i", 0.0227, 0.8972, 0.7106], ["O", "2i", 0.0973, 0.2864, 0.9686], ["O", "2i", 0.2128, 0.4044, 0.5339], ["O", "2i", 0.2886, 0.9688, 0.0971], ["O", "2i", 0.4005, 0.528, 0.2132], ["O", "2i", 0.4769, 0.7904, 0.6019]], "relaxed_in": "r²SCAN+U (U = 1 eV on V)", "starting_structure": "a guess, made by putting other elements into another crystal's structure, and relaxing or resizing it with learned potentials"}, "ground_state": {"method": "r²SCAN+U", "program": "dft", "energy_above_hull_meV_per_atom": 0, "magnetic_order": "antiferromagnetic"}, "notes_on_the_results": {"notes": ["It was stopped before it finished.", "The remaining notes are on the crystal's structure and ground state.", "The crystal's structure is within 0.1 Å of space group C2/c.", "The crystal's relaxation began in space group R-3c with 22 atoms in the primitive cell, and didn't keep that symmetry.", "The lowest calculated mixture of competing phases rests on the fitted energy of V, with which that metal's compounds are usually off by 0.1 eV for each of its atoms, and seldom by over 0.3. Alloys and other metal-rich compounds of V are left out in r²SCAN+U, and one of them might lower the mixture."]}, "run_times": {"this_calculation": ["HSE06 single point, unfinished (44 atoms, 18 k-points, spin-polarised): 5.0 h on 16 vCPUs (AMD EPYC)."]}}